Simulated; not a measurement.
{"series": "ZrO2 with 2 X on cation sites and 2 anion vacancies, in a cell of 32 formula units, as a (001) film at -2% strain", "what_changes": "the element X", "about": "These values are gathered from the members' own records, and the series may have further members that aren't given here. A pair of members is compared in the methods that have both. The methods disagree on it if two put it in opposite orders, each by more than any stated margin, and it's otherwise too close to tell if one is within that margin. Signs are counted likewise. A percentage is null where the mean size is within the margin. Agreement between methods doesn't show that they're right.", "quantities": [{"quantity": "the monoclinic (P2₁/c) phase's energy over that of the polar phase in the film's named orientation, in meV per formula unit", "methods_and_checks": ["DFT, from structures that the learned potential PET-MAD proposed. Each semilocal functional has its own relaxations, and any other method is a single point on those of r²SCAN+rVV10. A film is a bulk cell, strained from its own composition's stress-free polar phase. This phase takes its lowest orientation on that plane in r²SCAN+rVV10, while the polar one that it's set against isn't turned. The other methods mostly keep that orientation, which needn't be their lowest. The nearest checks against measurements follow, for r²SCAN+rVV10. The tetragonal phase's energy over the monoclinic's at 0 K, against the heats of that change in hot HfO2 and ZrO2: 28% too high on 2 values (mark 30%); the change is 98% off. This missed our marks. Whether the dopants with which one lab found a high remanent polarisation (Y, La, Sr, Ba, Nd, Sm and Er) favour polar over monoclinic HfO2, at 6.25%, more than those with a low one (Al, Ga, In, Mg, Co and Ni): 42 of 42 pairs go the right way. This met our marks. The order within either group wasn't tested. Which way HfO2's phases move with more Y, Sr, Ba, Mg or Ce, against experiment: 5 of 6 go the right way. This met our marks. The wrong one is Mg's."], "members": [{"member": "Sr", "r²SCAN": -0.1, "PBEsol": -1.6, "LDA": 12.0, "HSE06": -10.7}, {"member": "Mg", "note": "No value, as the polar phase distorted past our own limits for counting it as that phase, or changed its variant."}, {"member": "Ca", "note": "No value, as the polar phase relaxed to a structure nearer to the cubic phase."}, {"member": "Ba", "r²SCAN": -17.0, "PBEsol": -17.6, "LDA": -5.8, "HSE06": -23.4}]}, {"quantity": "the tetragonal (P4₂/nmc) phase's energy over that of the polar phase in the film's named orientation, in meV per formula unit", "methods_and_checks": ["DFT, from structures that the learned potential PET-MAD proposed. Each semilocal functional has its own relaxations, and any other method is a single point on those of r²SCAN+rVV10. A film is a bulk cell, strained from its own composition's stress-free polar phase. This phase takes its lowest orientation on that plane in r²SCAN+rVV10, while the polar one that it's set against isn't turned. The other methods mostly keep that orientation, which needn't be their lowest. The nearest checks against measurements follow, for r²SCAN+rVV10. The tetragonal phase's energy over the monoclinic's at 0 K, against the heats of that change in hot HfO2 and ZrO2: 28% too high on 2 values (mark 30%); the change is 98% off. This missed our marks. Whether the dopants with which one lab found a high remanent polarisation (Y, La, Sr, Ba, Nd, Sm and Er) favour polar over monoclinic HfO2, at 6.25%, more than those with a low one (Al, Ga, In, Mg, Co and Ni): 42 of 42 pairs go the right way. This met our marks. The order within either group wasn't tested. Which way HfO2's phases move with more Y, Sr, Ba, Mg or Ce, against experiment: 5 of 6 go the right way. This met our marks. The wrong one is Mg's."], "members": [{"member": "Sr", "r²SCAN": -8.9, "PBEsol": -17.5, "LDA": -39.3, "HSE06": -11.7}, {"member": "Mg", "note": "No value, as the polar phase distorted past our own limits for counting it as that phase, or changed its variant."}, {"member": "Ca", "note": "No value, as the polar phase relaxed to a structure nearer to the cubic phase."}, {"member": "Ba", "note": "Its own record lists a doubt. The cell that is listed as tetragonal is so only on average. It has distorted with the cell's own period, and only 49% of the Hf and Zr that could have eight bonds keep them. An undistorted tetragonal phase would lie higher.", "r²SCAN": -5.1, "PBEsol": -8.0, "LDA": -18.6, "HSE06": -9.7}]}, {"quantity": "the best-oriented polar phase's energy over that of the polar phase in the film's named orientation, in meV per formula unit", "methods_and_checks": ["DFT, from structures that the learned potential PET-MAD proposed. Each semilocal functional has its own relaxations, and any other method is a single point on those of r²SCAN+rVV10. A film is a bulk cell, strained from its own composition's stress-free polar phase. This phase takes its lowest orientation on that plane in r²SCAN+rVV10, while the polar one that it's set against isn't turned. The other methods mostly keep that orientation, which needn't be their lowest. The nearest checks against measurements follow, for r²SCAN+rVV10. The tetragonal phase's energy over the monoclinic's at 0 K, against the heats of that change in hot HfO2 and ZrO2: 28% too high on 2 values (mark 30%); the change is 98% off. This missed our marks. Whether the dopants with which one lab found a high remanent polarisation (Y, La, Sr, Ba, Nd, Sm and Er) favour polar over monoclinic HfO2, at 6.25%, more than those with a low one (Al, Ga, In, Mg, Co and Ni): 42 of 42 pairs go the right way. This met our marks. The order within either group wasn't tested. Which way HfO2's phases move with more Y, Sr, Ba, Mg or Ce, against experiment: 5 of 6 go the right way. This met our marks. The wrong one is Mg's."], "members": [{"member": "Sr", "r²SCAN+rVV10": -23.6, "r²SCAN": -22.5, "PBEsol": -22.8, "LDA": -24.1, "HSE06": -21.8}, {"member": "Mg", "note": "No value, as the polar phase distorted past our own limits for counting it as that phase, or changed its variant."}, {"member": "Ca", "note": "No value, as the polar phase relaxed to a structure nearer to the cubic phase."}, {"member": "Ba", "r²SCAN+rVV10": -21.9, "r²SCAN": -21.0, "PBEsol": -21.4, "LDA": -22.6, "HSE06": -20.9}], "agreement": {"margin": 2.0, "all methods": {"on_each_member's_sign": {"agree": 2, "disagree": 0}, "on_each_pair's_order": {"agree": 0, "disagree": 0, "too_close_to_tell": 1}}, "r²SCAN against r²SCAN+rVV10": {"on_each_member's_sign": {"agree": 2, "disagree": 0}, "on_each_pair's_order": {"agree": 0, "disagree": 0, "too_close_to_tell": 1}, "mean_difference": 1.0, "mean_absolute_difference_as_percent_of_the_mean_size": 4.4, "mean_absolute_difference_in_changes_between_members_as_percent_of_their_mean_size": null}, "PBEsol against r²SCAN+rVV10": {"on_each_member's_sign": {"agree": 2, "disagree": 0}, "on_each_pair's_order": {"agree": 0, "disagree": 0, "too_close_to_tell": 1}, "mean_difference": 0.65, "mean_absolute_difference_as_percent_of_the_mean_size": 2.9, "mean_absolute_difference_in_changes_between_members_as_percent_of_their_mean_size": null}, "LDA against r²SCAN+rVV10": {"on_each_member's_sign": {"agree": 2, "disagree": 0}, "on_each_pair's_order": {"agree": 0, "disagree": 0, "too_close_to_tell": 1}, "mean_difference": -0.6, "mean_absolute_difference_as_percent_of_the_mean_size": 2.6, "mean_absolute_difference_in_changes_between_members_as_percent_of_their_mean_size": null}, "HSE06 against r²SCAN+rVV10": {"on_each_member's_sign": {"agree": 2, "disagree": 0}, "on_each_pair's_order": {"agree": 0, "disagree": 0, "too_close_to_tell": 1}, "mean_difference": 1.4, "mean_absolute_difference_as_percent_of_the_mean_size": 6.2, "mean_absolute_difference_in_changes_between_members_as_percent_of_their_mean_size": null}}}, {"quantity": "the polar phase's gap, in eV", "methods_and_checks": ["DFT, from structures that the learned potential PET-MAD proposed. Each semilocal functional has its own relaxations, and any other method is a single point on those of r²SCAN+rVV10. A film is a bulk cell, strained from its own composition's stress-free polar phase. The gap counts a defect's level. The nearest checks against measurements follow. The HSE06 gap, against a film of Hf0.5Zr0.5O2: 6% too high on 1 value (mark 10%). This met our marks."], "members": [{"member": "Sr", "r²SCAN+rVV10": 4.02, "r²SCAN": 4.06, "PBEsol": 3.55, "LDA": 3.53, "HSE06": 5.12}, {"member": "Mg", "note": "No value, as the polar phase distorted past our own limits for counting it as that phase, or changed its variant."}, {"member": "Ca", "note": "No value, as the polar phase relaxed to a structure nearer to the cubic phase."}, {"member": "Ba", "r²SCAN+rVV10": 4.15, "r²SCAN": 4.19, "PBEsol": 3.65, "LDA": 3.64, "HSE06": 5.24}], "agreement": {"margin": 0.03, "all methods": {"on_each_member's_sign": {"agree": 2, "disagree": 0}, "on_each_pair's_order": {"agree": 1, "disagree": 0}}, "r²SCAN against r²SCAN+rVV10": {"on_each_member's_sign": {"agree": 2, "disagree": 0}, "on_each_pair's_order": {"agree": 1, "disagree": 0}, "mean_difference": 0.04, "mean_absolute_difference_as_percent_of_the_mean_size": 1.0, "mean_absolute_difference_in_changes_between_members_as_percent_of_their_mean_size": 0.0}, "PBEsol against r²SCAN+rVV10": {"on_each_member's_sign": {"agree": 2, "disagree": 0}, "on_each_pair's_order": {"agree": 1, "disagree": 0}, "mean_difference": -0.485, "mean_absolute_difference_as_percent_of_the_mean_size": 11.9, "mean_absolute_difference_in_changes_between_members_as_percent_of_their_mean_size": 23.1}, "LDA against r²SCAN+rVV10": {"on_each_member's_sign": {"agree": 2, "disagree": 0}, "on_each_pair's_order": {"agree": 1, "disagree": 0}, "mean_difference": -0.5, "mean_absolute_difference_as_percent_of_the_mean_size": 12.2, "mean_absolute_difference_in_changes_between_members_as_percent_of_their_mean_size": 15.4}, "HSE06 against r²SCAN+rVV10": {"on_each_member's_sign": {"agree": 2, "disagree": 0}, "on_each_pair's_order": {"agree": 1, "disagree": 0}, "mean_difference": 1.1, "mean_absolute_difference_as_percent_of_the_mean_size": 26.8, "mean_absolute_difference_in_changes_between_members_as_percent_of_their_mean_size": 7.7}}}, {"quantity": "the barrier to uniform reversal across the cation planes, in meV per formula unit", "methods_and_checks": ["DFT, from structures that the learned potential PET-MAD proposed. Each semilocal functional has its own relaxations, and any other method is a single point on those of r²SCAN+rVV10. A film is a bulk cell, strained from its own composition's stress-free polar phase. A barrier is its top over the starting state, so it leaves out the larger climb from any lower structure on the way. Barriers have no measured values. The nearest checks against measurements follow, for r²SCAN+rVV10. The steepest slope of a uniform reversal's energy against its polarisation, on the route where it's least, against the coercive fields along c of (111) HfO2 films with Ce, Y or Zr: 7.7 times as large on 5 values (mark 50%). This missed our marks. Films switch by nuclei and moving walls."], "members": [{"member": "Sr", "r²SCAN+rVV10": 106.7, "r²SCAN": 116.7, "PBEsol": 106.6, "LDA": 104.9, "HSE06": 131.4}, {"member": "Mg", "note": "No value, as the polar phase distorted past our own limits for counting it as that phase, or changed its variant."}, {"member": "Ca", "note": "No value, as the polar phase relaxed to a structure nearer to the cubic phase."}, {"member": "Ba", "r²SCAN+rVV10": 103.1, "r²SCAN": 108.7, "PBEsol": 104.8, "LDA": 109.0, "HSE06": 120.2}], "agreement": {"margin": 2.0, "all methods": {"on_each_member's_sign": {"agree": 2, "disagree": 0}, "on_each_pair's_order": {"agree": 0, "disagree": 1}}, "r²SCAN against r²SCAN+rVV10": {"on_each_member's_sign": {"agree": 2, "disagree": 0}, "on_each_pair's_order": {"agree": 1, "disagree": 0}, "mean_difference": 7.8, "mean_absolute_difference_as_percent_of_the_mean_size": 7.4, "mean_absolute_difference_in_changes_between_members_as_percent_of_their_mean_size": 122.2}, "PBEsol against r²SCAN+rVV10": {"on_each_member's_sign": {"agree": 2, "disagree": 0}, "on_each_pair's_order": {"agree": 0, "disagree": 0, "too_close_to_tell": 1}, "mean_difference": 0.8, "mean_absolute_difference_as_percent_of_the_mean_size": 0.9, "mean_absolute_difference_in_changes_between_members_as_percent_of_their_mean_size": 50.0}, "LDA against r²SCAN+rVV10": {"on_each_member's_sign": {"agree": 2, "disagree": 0}, "on_each_pair's_order": {"agree": 0, "disagree": 1}, "mean_difference": 2.05, "mean_absolute_difference_as_percent_of_the_mean_size": 3.7, "mean_absolute_difference_in_changes_between_members_as_percent_of_their_mean_size": 213.9}, "HSE06 against r²SCAN+rVV10": {"on_each_member's_sign": {"agree": 2, "disagree": 0}, "on_each_pair's_order": {"agree": 1, "disagree": 0}, "mean_difference": 20.9, "mean_absolute_difference_as_percent_of_the_mean_size": 19.9, "mean_absolute_difference_in_changes_between_members_as_percent_of_their_mean_size": 211.1}}}, {"quantity": "the barrier on the lowest free path found, in meV per formula unit", "methods_and_checks": ["DFT, from structures that the learned potential PET-MAD proposed. Each semilocal functional has its own relaxations, and any other method is a single point on those of r²SCAN+rVV10. A film is a bulk cell, strained from its own composition's stress-free polar phase. A barrier is its top over the starting state, so it leaves out the larger climb from any lower structure on the way. On a free path the rows of atoms needn't reverse in step, so its barrier depends on the cell's size. The main method is r²SCAN+rVV10. The other methods have only the saddle that is highest in the main one. Barriers have no measured values. The nearest checks against measurements follow, for r²SCAN+rVV10. The steepest slope of a uniform reversal's energy against its polarisation, on the route where it's least, against the coercive fields along c of (111) HfO2 films with Ce, Y or Zr: 7.7 times as large on 5 values (mark 50%). This missed our marks. Films switch by nuclei and moving walls."], "members": [{"member": "Sr", "note": "Not every route had a reversed state to search towards. Its own record lists a doubt. In PET-MAD the free path passes through a structure 31 meV per formula unit below both polar states. The barrier that is given counts from the start, and the climb out of that structure is larger.", "r²SCAN+rVV10": 10.2, "r²SCAN": 11.3, "PBEsol": 11.0, "LDA": 11.9, "HSE06": 13.6}, {"member": "Mg", "note": "No value, as the polar phase distorted past our own limits for counting it as that phase, or changed its variant."}, {"member": "Ca", "note": "No value, as the polar phase relaxed to a structure nearer to the cubic phase."}, {"member": "Ba", "note": "Not every route had a reversed state to search towards. Its own record lists a doubt. In PET-MAD the free path passes through a structure 35 meV per formula unit below both polar states. The barrier that is given counts from the start, and the climb out of that structure is larger.", "r²SCAN+rVV10": 10.1, "r²SCAN": 11.1, "PBEsol": 10.5, "LDA": 11.1, "HSE06": 12.8}], "agreement": {"margin": 2.0, "all methods": {"on_each_member's_sign": {"agree": 2, "disagree": 0}, "on_each_pair's_order": {"agree": 0, "disagree": 0, "too_close_to_tell": 1}}, "r²SCAN against r²SCAN+rVV10": {"on_each_member's_sign": {"agree": 2, "disagree": 0}, "on_each_pair's_order": {"agree": 0, "disagree": 0, "too_close_to_tell": 1}, "mean_difference": 1.05, "mean_absolute_difference_as_percent_of_the_mean_size": 10.3, "mean_absolute_difference_in_changes_between_members_as_percent_of_their_mean_size": null}, "PBEsol against r²SCAN+rVV10": {"on_each_member's_sign": {"agree": 2, "disagree": 0}, "on_each_pair's_order": {"agree": 0, "disagree": 0, "too_close_to_tell": 1}, "mean_difference": 0.6, "mean_absolute_difference_as_percent_of_the_mean_size": 5.9, "mean_absolute_difference_in_changes_between_members_as_percent_of_their_mean_size": null}, "LDA against r²SCAN+rVV10": {"on_each_member's_sign": {"agree": 2, "disagree": 0}, "on_each_pair's_order": {"agree": 0, "disagree": 0, "too_close_to_tell": 1}, "mean_difference": 1.35, "mean_absolute_difference_as_percent_of_the_mean_size": 13.3, "mean_absolute_difference_in_changes_between_members_as_percent_of_their_mean_size": null}, "HSE06 against r²SCAN+rVV10": {"on_each_member's_sign": {"agree": 2, "disagree": 0}, "on_each_pair's_order": {"agree": 0, "disagree": 0, "too_close_to_tell": 1}, "mean_difference": 3.05, "mean_absolute_difference_as_percent_of_the_mean_size": 30.0, "mean_absolute_difference_in_changes_between_members_as_percent_of_their_mean_size": null}}}, {"quantity": "the polarisation that reverses across the cation planes, in μC/cm²", "methods_and_checks": ["DFT, from structures that the learned potential PET-MAD proposed. Each semilocal functional has its own relaxations, and any other method is a single point on those of r²SCAN+rVV10. A film is a bulk cell, strained from its own composition's stress-free polar phase. The nearest checks against measurements follow, for r²SCAN+rVV10. The polarisation by the tetragonal route, against spontaneous ones inferred from Y-doped HfO2 films: 12% off on 3 values (mark 20%). This met our marks. That polarisation, against √3 times the remanent one of (111) HfO2 films with Ce, Y or Zr: 2.1 times as large on 5 values (mark 20%); the changes are 46% off; 2 of 2 go the right way. This missed our marks. A remanent value counts only the part of a film that is polar and switches."], "members": [{"member": "Sr", "r²SCAN+rVV10": 60.3, "r²SCAN": 61.3, "PBEsol": 61.1, "LDA": 62.4}, {"member": "Mg", "note": "No value, as the polar phase distorted past our own limits for counting it as that phase, or changed its variant."}, {"member": "Ca", "note": "No value, as the polar phase relaxed to a structure nearer to the cubic phase."}, {"member": "Ba", "r²SCAN+rVV10": 56.8, "r²SCAN": 58.3, "PBEsol": 57.9, "LDA": 58.5}], "agreement": {"margin": 0.3, "all methods": {"on_each_member's_sign": {"agree": 2, "disagree": 0}, "on_each_pair's_order": {"agree": 1, "disagree": 0}}, "r²SCAN against r²SCAN+rVV10": {"on_each_member's_sign": {"agree": 2, "disagree": 0}, "on_each_pair's_order": {"agree": 1, "disagree": 0}, "mean_difference": 1.25, "mean_absolute_difference_as_percent_of_the_mean_size": 2.1, "mean_absolute_difference_in_changes_between_members_as_percent_of_their_mean_size": 14.3}, "PBEsol against r²SCAN+rVV10": {"on_each_member's_sign": {"agree": 2, "disagree": 0}, "on_each_pair's_order": {"agree": 1, "disagree": 0}, "mean_difference": 0.95, "mean_absolute_difference_as_percent_of_the_mean_size": 1.6, "mean_absolute_difference_in_changes_between_members_as_percent_of_their_mean_size": 8.6}, "LDA against r²SCAN+rVV10": {"on_each_member's_sign": {"agree": 2, "disagree": 0}, "on_each_pair's_order": {"agree": 1, "disagree": 0}, "mean_difference": 1.9, "mean_absolute_difference_as_percent_of_the_mean_size": 3.2, "mean_absolute_difference_in_changes_between_members_as_percent_of_their_mean_size": 11.4}}}]}